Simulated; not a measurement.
{"formula": "Ag2CuAsS4", "space_group": "I-4", "property": "elastic stiffness", "method": {"name": "r²SCAN, from the stresses under strains of about 1% with the atoms relaxed, at 0 K", "program": "dft", "known_error": "In our tests of r²SCAN on semiconductors and insulators without moments, the bulk modulus was typically 6% from the measured one (167 crystals), and the shear modulus 4%, mostly too high (57)."}, "notes": ["The constants are the independent ones, in Voigt's notation, with x along a and y in the plane of a and b.", "The first three moduli are a polycrystal's, as Hill's means of Reuss's and Voigt's bounds, and they give the sound speeds and the Debye temperature. The hydrostatic bulk modulus is a single crystal's, in the limit of zero pressure. The minimum conductivity is Cahill's estimate of what vibrations alone would carry in the same solid fully disordered, at high temperature, and isn't the crystal's.", "An elastically stable crystal can still have unstable vibrations.", "The remaining notes are on the crystal's structure and ground state.", "r²SCAN puts Cu's and Ag's filled d levels too high, so such a compound's gap is typically 0.6 to 1.1 eV too narrow, and can close."], "values": {"bulk_modulus_GPa": 64.4, "shear_modulus_GPa": 15.8, "young_modulus_GPa": 43.9, "poisson_ratio": 0.39, "elastically_stable": true, "elastic_constants_GPa": {"C11": 83.9, "C12": 60.3, "C13": 56.2, "C33": 71.3, "C44": 17.3, "C66": 27.0, "C16": -1.9}, "density_g_per_cm3": 4.77, "hydrostatic_bulk_modulus_GPa": 63.9, "bulk_modulus_bounds_GPa": [63.9, 64.9], "shear_modulus_bounds_GPa": [14.9, 16.7], "universal_anisotropy_index": 0.64, "bulk_over_shear_modulus": 4.08, "young_moduli_along_x_y_z_GPa": [32.9, 32.9, 27.5], "linear_compressibilities_along_x_y_z_per_TPa": [3.81, 3.81, 8.02], "longitudinal_sound_speed_km_per_s": 4.23, "transverse_sound_speed_km_per_s": 1.82, "mean_sound_speed_km_per_s": 2.06, "debye_temperature_K": 222, "minimum_lattice_thermal_conductivity_W_per_m_K": 0.58}, "structure": {"cell": {"a": 5.696, "c": 10.343}, "sites": [["Ag", "2a", 0, 0, 0], ["Ag", "2c", 0, 0.5, 0.25], ["Cu", "2b", 0, 0, 0.5], ["As", "2d", 0, 0.5, 0.75], ["S", "8g", 0.2045, 0.2574, 0.6251]], "relaxed_in": "r²SCAN", "starting_structure": "a calculated one from the Alexandria database"}, "ground_state": {"method": "r²SCAN", "program": "dft", "energy_above_hull_meV_per_atom": 13, "magnetic_order": "none"}, "run_times": {"this_property": ["r²SCAN relaxation in a fixed cell for the elastic constants, 5 runs (8 atoms, 300 k-points): from 14 s (2 steps) to 51 s (6 steps) on 16 vCPUs (AMD EPYC), summing to 2.6 min.", "r²SCAN single point for the elastic constants (8 atoms, 300 k-points): 16 s on 4 vCPUs (AMD EPYC).", "Together these used 43 vCPU-minutes."]}}